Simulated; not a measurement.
{"material": "amorphous SiO₂/largely crystalline HfO₂ with an oxide layer of 50% Nb and 50% Tl", "family": "dipole layers between amorphous silica and largely crystalline hafnia", "design": {"dopant": "Nb", "codopant": "Tl", "share": 50}, "added_cations_1e14_per_cm2": {"Nb": 3.63, "Tl": 3.63}, "method": "Learned potentials made this structure. NEP89 quenched the two films, and PET-MAD relaxed them, and then, with every mass set to 25 u, melted the middle of the stack at 5000 K, held it at 3200 K for 4.5 ps, cooled it to 1400 K in 9 ps and then to 100 K, and relaxed it. r²SCAN at 500 eV (PAW, Γ point, dipole correction) then relaxed it for up to 12 steps, towards 0.12 eV/Å. Atoms tagged 0 stayed where the potentials put them, and those tagged 2 moved as one body. The undoped stacks' and crystalline oxides' values were calculated beforehand in the DFT code, with the same PAW files. A threshold shift is the vacuum step of a blank, which is the same stack with a layer of HfO₂, less this stack's.", "check_against_measurements": "This method missed its check: for six elements, differences between mean shifts were 0.32 V off, where 0.25 was allowed and predicting no change gives 0.44. That supports a large change's direction, and not its size. The other quantities are unchecked. No measured shift was compared for Nb. No measured shift was compared for Tl.", "limits": "There is no silicon channel, gate metal or fixed charge, and the layer was put at the interface by hand. The potentials have no explicit long-range electrostatics. PET-MAD's energies favour large dipoles more than r²SCAN's do, so it probably exaggerates differences between layers. The slab's free faces can set its gap. The melt's height is fixed by an assumed volume for each oxide, which the added thickness mostly repeats.", "note": "This is one small glass. Its step scatters from glass to glass by 0.6 to 1.2 V, depending on the layer, so only the mean of many is a prediction. A state's shares are as the DFT code divides it among the atoms, and another division would give other shares.", "zero_of_the_shifts": "The blank only adds HfO₂ to HfO₂, which should shift nothing, yet its vacuum step lies 0.26 ± 0.05 V from that of the stack with no layer, for an unknown cause. So the zero of these shifts is unsure by about that much, and those from the blank were mostly more negative than the measured ones.", "threshold_shift_of_all_cells_V": {"mean": -0.577, "standard_error": 0.077, "cells": 125, "mean_from_the_stack_with_no_layer": -0.313}, "r2SCAN": {"vacuum_step_hafnia_less_silica_eV": -1.454, "slab_gap_eV": 3.202, "highest_filled_state_shares": {"O": 0.62, "Si": 0.02, "Hf": 0.01, "Nb": 0.01, "Tl": 0.34}, "lowest_empty_state_shares": {"O": 0.31, "Si": 0.0, "Hf": 0.06, "Nb": 0.63, "Tl": 0.0}, "threshold_shift_V": -0.095, "largest_force_left_eV_per_angstrom": 0.075, "dopants": {"Nb": {"effective_coordination_number": 4.96, "oxygen_bond_angstrom": 1.934, "share_of_its_oxygens_on_Si": 0.05, "share_of_its_oxygens_on_Hf": 0.79}, "Tl": {"effective_coordination_number": 4.37, "oxygen_bond_angstrom": 2.765, "share_of_its_oxygens_on_Si": 0.5, "share_of_its_oxygens_on_Hf": 0.44}}, "Si_O_Si_bridges": 47, "oxygens_on_one_Si": 3, "O_O_bonds": 0}, "structure_from_the_learned_potentials": {"cell_angstrom": [10.5, 10.5, 30.0], "elements": "O O Si O O O O O O O Si O O O Si Si O O Si Si O O Si Si O O Si O Si Si O Si Si Si Si Si O Si Si O Si O Si O O O O O Si O O O O O O Si O O O O O O O Si O O Si O O O O O Hf O O Hf O O O O O Hf Hf Hf O Hf O O O O Hf O O O Hf O O Hf Hf O O O O O O O Hf O O O Hf Hf Hf O O O O O O O O Hf O O O Hf Hf Hf O Hf O Hf O O Hf O O O O Hf Hf Hf O O Nb O O O O O Tl O Tl O Tl Nb O O O O Nb Nb O Tl", "tags": "01011101001011010000100101111100011100000000010100001111011111011111100021121221221111222221221111221121121221112112212122112112122221121122122111111111111111111111", "positions_angstrom": [[8.918, 8.432, 8.599], [3.258, 0.588, 12.174], [9.775, 1.052, 7.365], [8.006, 10.213, 10.372], [9.075, 5.614, 10.776], [5.679, 0.316, 11.3], [4.837, 8.443, 8.197], [9.698, 6.314, 13.104], [6.283, 1.078, 8.813], [0.777, 1.049, 6.778], [4.281, 7.107, 12.94], [5.702, 6.305, 5.768], [0.797, 0.197, 11.211], [4.906, 6.774, 10.195], [7.134, 6.383, 6.641], [1.697, 0.374, 12.561], [3.78, 4.45, 5.513], [2.109, 9.531, 5.653], [1.842, 8.138, 6.494], [5.511, 2.351, 8.167], [8.579, 7.569, 17.207], [2.535, 3.349, 7.467], [4.111, 5.93, 6.164], [8.086, 4.222, 10.723], [6.579, 3.515, 7.944], [1.625, 9.732, 13.698], [0.4, 1.426, 10.208], [1.816, 4.037, 12.318], [8.979, 4.881, 13.575], [8.465, 8.663, 10.142], [4.159, 5.885, 7.788], [8.142, 3.76, 7.666], [2.794, 3.078, 9.036], [0.588, 3.051, 12.632], [2.228, 5.241, 11.309], [10.02, 6.636, 11.519], [8.94, 2.442, 7.066], [2.239, 0.499, 6.351], [9.228, 8.556, 7.008], [8.087, 7.658, 6.239], [5.133, 6.892, 8.631], [8.111, 5.044, 6.641], [3.501, 2.99, 6.202], [4.367, 2.756, 9.236], [4.866, 2.257, 6.693], [10.184, 3.772, 13.747], [2.849, 6.98, 5.845], [6.604, 4.98, 10.642], [3.508, 9.333, 8.526], [3.264, 0.193, 7.632], [6.653, 6.576, 8.183], [2.259, 8.384, 8.063], [9.685, 8.18, 11.118], [3.386, 6.036, 12.107], [10.345, 2.616, 11.215], [4.27, 10.021, 11.489], [0.204, 7.961, 6.551], [2.578, 4.47, 9.917], [7.372, 2.403, 10.8], [5.833, 6.598, 12.623], [4.283, 8.661, 12.389], [1.138, 1.703, 13.317], [8.663, 4.085, 9.177], [6.899, 0.92, 10.331], [3.566, 9.686, 10.075], [7.226, 7.736, 10.656], [6.269, 6.504, 11.05], [1.799, 1.956, 9.588], [1.065, 6.346, 11.135], [9.102, 10.183, 6.756], [2.8, 1.732, 5.42], [9.939, 0.973, 8.985], [10.337, 8.046, 24.153], [6.747, 10.362, 19.046], [10.276, 2.312, 18.88], [6.836, 2.798, 24.156], [1.541, 5.162, 20.873], [1.59, 4.092, 24.528], [3.337, 1.323, 22.766], [1.755, 6.305, 17.077], [10.335, 9.298, 22.57], [3.337, 2.797, 24.154], [5.192, 1.152, 19.146], [10.421, 8.982, 20.54], [6.721, 7.562, 19.057], [8.558, 6.494, 19.145], [8.587, 1.653, 24.58], [3.337, 6.574, 22.768], [6.838, 6.573, 22.767], [8.585, 9.342, 24.528], [8.587, 5.461, 23.055], [8.628, 7.912, 20.605], [10.338, 6.576, 22.764], [1.586, 1.651, 24.578], [1.541, 1.193, 19.19], [6.956, 2.372, 18.877], [3.249, 1.091, 15.065], [10.296, 3.779, 20.437], [3.337, 8.047, 24.155], [5.086, 1.651, 24.579], [4.99, 7.864, 20.694], [10.287, 5.194, 18.923], [10.336, 1.324, 22.767], [3.951, 6.976, 14.5], [5.079, 10.402, 20.941], [5.087, 6.901, 24.58], [3.467, 6.998, 16.464], [6.836, 9.297, 22.571], [10.336, 4.048, 22.573], [3.38, 5.241, 19.092], [6.795, 9.018, 20.503], [8.548, 1.153, 19.188], [6.838, 8.046, 24.155], [1.665, 7.878, 20.624], [3.448, 7.686, 18.721], [5.083, 4.092, 24.528], [8.583, 4.093, 24.53], [8.629, 10.431, 20.863], [6.837, 1.324, 22.768], [8.593, 2.66, 20.728], [8.589, 6.901, 24.58], [5.087, 0.211, 23.055], [8.581, 5.205, 20.882], [5.018, 2.677, 20.488], [3.336, 4.047, 22.57], [3.273, 3.789, 20.443], [6.887, 3.786, 20.418], [1.586, 0.212, 23.052], [5.176, 5.213, 20.854], [5.086, 5.462, 23.055], [5.086, 9.341, 24.528], [8.585, 0.212, 23.055], [6.836, 4.046, 22.572], [0.336, 9.259, 15.973], [3.351, 9.093, 20.418], [1.585, 9.342, 24.526], [1.574, 2.632, 20.67], [6.91, 5.133, 18.896], [3.337, 9.296, 22.57], [10.337, 2.797, 24.156], [1.61, 6.407, 19.139], [1.586, 5.462, 23.055], [1.586, 6.901, 24.58], [1.668, 1.055, 16.992], [5.108, 6.459, 19.248], [3.416, 3.922, 16.004], [3.169, 8.988, 16.24], [10.423, 7.744, 18.825], [8.627, 0.089, 17.305], [8.084, 4.125, 12.436], [6.462, 4.094, 16.424], [5.02, 1.637, 17.148], [0.263, 4.222, 16.467], [3.364, 0.048, 19.022], [7.612, 7.601, 14.767], [9.666, 9.086, 17.371], [8.252, 5.202, 14.945], [5.112, 6.308, 17.296], [10.474, 10.221, 18.924], [3.019, 2.598, 18.622], [3.365, 2.27, 16.641], [2.05, 10.209, 15.538], [1.563, 10.427, 20.903], [5.458, 3.232, 12.518]]}, "structure_after_r2SCAN": {"cell_angstrom": [10.5, 10.5, 30.0], "elements": "O O Si O O O O O O O Si O O O Si Si O O Si Si O O Si Si O O Si O Si Si O Si Si Si Si Si O Si Si O Si O Si O O O O O Si O O O O O O Si O O O O O O O Si O O Si O O O O O Hf O O Hf O O O O O Hf Hf Hf O Hf O O O O Hf O O O Hf O O Hf Hf O O O O O O O Hf O O O Hf Hf Hf O O O O O O O O Hf O O O Hf Hf Hf O Hf O Hf O O Hf O O O O Hf Hf Hf O O Nb O O O O O Tl O Tl O Tl Nb O O O O Nb Nb O Tl", "tags": "01011101001011010000100101111100011100000000010100001111011111011111100021121221221111222221221111221121121221112112212122112112122221121122122111111111111111111111", "positions_angstrom": [[8.918, 8.432, 8.599], [3.291, 0.586, 12.157], [9.775, 1.052, 7.365], [8.018, 10.218, 10.363], [8.98, 5.663, 10.76], [5.696, 0.307, 11.294], [4.837, 8.443, 8.197], [9.72, 6.258, 13.089], [6.283, 1.078, 8.813], [0.777, 1.049, 6.778], [4.302, 7.092, 12.919], [5.702, 6.305, 5.768], [0.82, 0.175, 11.208], [4.898, 6.759, 10.19], [7.134, 6.383, 6.641], [1.734, 0.358, 12.55], [3.78, 4.45, 5.513], [2.109, 9.531, 5.653], [1.842, 8.138, 6.494], [5.511, 2.351, 8.167], [8.799, 7.396, 17.215], [2.535, 3.349, 7.467], [4.111, 5.93, 6.164], [8.062, 4.216, 10.714], [6.579, 3.515, 7.944], [1.684, 9.704, 13.676], [0.422, 1.404, 10.202], [1.817, 4.045, 12.323], [8.995, 4.843, 13.568], [8.455, 8.662, 10.14], [4.159, 5.885, 7.788], [8.142, 3.76, 7.666], [2.794, 3.078, 9.036], [0.613, 3.028, 12.625], [2.207, 5.244, 11.297], [9.986, 6.624, 11.507], [8.94, 2.442, 7.066], [2.239, 0.499, 6.351], [9.228, 8.556, 7.008], [8.087, 7.658, 6.239], [5.133, 6.892, 8.631], [8.111, 5.044, 6.641], [3.501, 2.99, 6.202], [4.367, 2.756, 9.236], [4.866, 2.257, 6.693], [10.187, 3.718, 13.741], [2.849, 6.98, 5.845], [6.573, 4.954, 10.626], [3.508, 9.333, 8.526], [3.264, 0.193, 7.632], [6.653, 6.576, 8.183], [2.259, 8.384, 8.063], [9.659, 8.177, 11.13], [3.338, 6.08, 12.095], [10.371, 2.592, 11.213], [4.293, 10.005, 11.483], [0.204, 7.961, 6.551], [2.575, 4.461, 9.917], [7.375, 2.402, 10.786], [5.839, 6.566, 12.598], [4.315, 8.658, 12.406], [1.197, 1.692, 13.31], [8.663, 4.085, 9.177], [6.907, 0.918, 10.325], [3.571, 9.661, 10.08], [7.19, 7.756, 10.628], [6.273, 6.491, 11.026], [1.819, 1.934, 9.578], [1.011, 6.299, 11.076], [9.102, 10.183, 6.756], [2.8, 1.732, 5.42], [9.939, 0.973, 8.985], [10.544, 7.907, 24.148], [6.951, 10.237, 19.047], [10.475, 2.184, 18.878], [7.044, 2.66, 24.151], [1.749, 5.025, 20.863], [1.797, 3.953, 24.522], [3.544, 1.184, 22.761], [1.962, 6.217, 17.09], [10.542, 9.159, 22.565], [3.544, 2.658, 24.148], [5.395, 1.026, 19.138], [10.632, 8.858, 20.539], [6.926, 7.45, 19.05], [8.756, 6.364, 19.139], [8.794, 1.514, 24.575], [3.544, 6.435, 22.763], [7.045, 6.434, 22.762], [8.792, 9.203, 24.523], [8.794, 5.322, 23.05], [8.834, 7.784, 20.591], [10.545, 6.437, 22.759], [1.793, 1.512, 24.573], [1.738, 1.066, 19.187], [7.162, 2.249, 18.871], [3.407, 0.991, 15.024], [10.497, 3.642, 20.427], [3.544, 7.908, 24.15], [5.293, 1.512, 24.574], [5.196, 7.728, 20.691], [10.495, 5.063, 18.919], [10.543, 1.186, 22.762], [4.027, 6.913, 14.49], [5.282, 10.269, 20.931], [5.294, 6.762, 24.575], [3.651, 6.938, 16.469], [7.043, 9.158, 22.566], [10.543, 3.909, 22.568], [3.594, 5.118, 19.087], [7.002, 8.891, 20.498], [8.749, 1.026, 19.188], [7.045, 7.907, 24.15], [1.875, 7.746, 20.63], [3.656, 7.574, 18.732], [5.29, 3.953, 24.523], [8.79, 3.954, 24.525], [8.838, 10.298, 20.857], [7.044, 1.185, 22.763], [8.794, 2.524, 20.726], [8.796, 6.762, 24.575], [5.294, 0.072, 23.05], [8.778, 5.067, 20.873], [5.218, 2.555, 20.478], [3.544, 3.908, 22.565], [3.47, 3.656, 20.429], [7.086, 3.658, 20.412], [1.792, 0.073, 23.047], [5.389, 5.092, 20.844], [5.294, 5.323, 23.05], [5.293, 9.202, 24.523], [8.792, 0.073, 23.05], [7.043, 3.907, 22.567], [0.54, 9.106, 15.99], [3.554, 8.967, 20.414], [1.792, 9.203, 24.521], [1.772, 2.496, 20.675], [7.094, 5.015, 18.889], [3.544, 9.157, 22.565], [10.544, 2.658, 24.151], [1.808, 6.282, 19.151], [1.793, 5.323, 23.05], [1.792, 6.762, 24.575], [1.851, 0.93, 16.981], [5.312, 6.341, 19.242], [3.602, 3.769, 16.012], [3.358, 8.924, 16.232], [10.632, 7.616, 18.836], [8.829, -0.068, 17.308], [8.102, 4.106, 12.417], [6.627, 3.894, 16.447], [5.211, 1.474, 17.14], [0.524, 4.19, 16.396], [3.563, -0.076, 19.022], [7.373, 7.408, 15.05], [9.87, 8.937, 17.376], [8.272, 5.125, 14.949], [5.308, 6.232, 17.269], [10.681, 10.085, 18.913], [3.214, 2.472, 18.624], [3.554, 2.118, 16.631], [2.209, 10.114, 15.507], [1.763, 10.297, 20.897], [5.428, 3.199, 12.477]]}, "run_times": ["melt and quench of 2 cells with the learned potential PET-MAD, 64 runs (164 atoms): 2,164 to 11,485 s each on 4 vCPUs (AMD EPYC, Intel Xeon).", "r²SCAN relaxation, 126 runs (164 atoms): 118 to 1,470 s each on 16 vCPUs (AMD EPYC, Intel Xeon).", "HSE06 single point, 4 runs (164 atoms): 446 to 1,003 s each on 16 vCPUs (AMD EPYC, Intel Xeon)."]}